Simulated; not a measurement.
{"formula": "Sc3SeBr7", "space_group": "P3m1", "property": "effective masses", "method": {"name": "r²SCAN+rVV10 without spin–orbit coupling or phonons, as the bare bands' conductivity masses, averaged over each edge's carriers at 300 K", "program": "The DFT code and BoltzTraP2 26.3.1", "known_error": "In our tests against HSE06 with spin–orbit coupling, r²SCAN's mean masses were 8% off for the electrons of 12 semiconductors and 13% off for the holes of nine, which were mostly too light."}, "notes": ["A carrier's mass is the harmonic mean over directions.", "The distance to the next band is the least at one k-point, among the states within 0.1 eV of the edge.", "Values are capped at 50 mₑ. A heavier mass is only rough, and the interpolation's noise can make it far too light.", "Coordinates of k are in the reciprocal axes of the conventional cell.", "The remaining notes are on the crystal's structure and ground state.", "The gap of a halide in r²SCAN+rVV10 is typically 25 to 35% too narrow, by our tests."], "caution": "Some of these results are doubtful; see the notes after them.", "structure": {"cell": {"a": 7.652, "c": 6.219}, "sites": [["Sc", "3d", 0.1606, 0.8394, 0], ["Se", "1a", 0, 0, 0.2397], ["Br", "1b", "1/3", "2/3", 0.7443], ["Br", "3d", 0.4964, 0.5036, 0.2319], ["Br", "3d", 0.8361, 0.1639, 0.7498]], "relaxed_in": "r²SCAN+rVV10", "starting_structure": "a calculated one, made by putting other elements into a structure from the Materials Project or the Crystallography Open Database and relaxing it with the learned potential PET-OMat"}, "values": {"electron_mass_mₑ": 2.0, "electron_masses_by_direction_mₑ": {"in the ab plane": 1.3, "along c": "over 50"}, "electron_density_of_states_mass_mₑ": 6.8, "effective_density_of_conduction_states_at_300_K_per_cm3": 4.4e+20, "conduction_bottom_at": "Γ", "distance_to_the_next_conduction_band_eV": 0.0, "hole_mass_mₑ": 1.6, "hole_masses_by_direction_mₑ": {"in the ab plane": 4.6, "along c": 0.71}, "hole_density_of_states_mass_mₑ": 3.9, "effective_density_of_valence_states_at_300_K_per_cm3": 1.9e+20, "valence_top_at": "near k = (0.09, 0.06, 0)", "distance_to_the_next_valence_band_eV": 0.05}, "ground_state": {"method": "r²SCAN+rVV10", "program": "dft", "energy_above_hull_meV_per_atom": 19, "magnetic_order": "none"}, "notes_on_the_results": {"notes": ["Electrons, whose edge lies at Γ: 1.34 mₑ in the ab plane and 700 along c, with a harmonic mean of 2.01. Their density-of-states mass, with all bands and valleys, is 6.76 mₑ. Two bands meet at the edge, to within 5 meV.", "With spin–orbit coupling the conduction bottom is at A, so the electrons' masses may differ from these."]}, "run_times": {"this_property": ["r²SCAN+rVV10 single point with band energies, 3 runs (11 atoms, 36 k-points): from 12 s (bands at 1 k-point) to 21 s (bands at 27 k-points) on 4 vCPUs (Intel Xeon), summing to 50 s.", "r²SCAN+rVV10 single point with band energies, 4 runs (11 atoms, 36 k-points): from 18 s (bands at 171 k-points) to 54 s (bands at 320 k-points) on 16 vCPUs (Intel Xeon), summing to 2.1 min.", "BoltzTraP2, band interpolation and Boltzmann transport (11 atoms, 7 bands, 432 irreducible k-points): 13 s on 4 vCPUs (AMD EPYC).", "Together these used 38 vCPU-minutes."]}}